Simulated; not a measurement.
{"material": "amorphous SiO₂/largely crystalline HfO₂ with an oxide layer of Tb, at 10.9×10¹⁴ cations/cm²", "family": "thinner and thicker dipole layers between amorphous silica and largely crystalline hafnia", "design": {"dopant": "Tb", "codopant": null, "share": 50, "cations": 12}, "added_cations_1e14_per_cm2": {"Tb": 10.88}, "method": "Learned potentials made this structure. NEP89 quenched the two films, and PET-MAD relaxed them, and then, with every mass set to 25 u, melted the middle of the stack at 5000 K, held it at 3200 K for 4.5 ps, cooled it to 1400 K in 9 ps and then to 100 K, and relaxed it. r²SCAN in our DFT code at 500 eV (PAW, Γ point, dipole correction) then relaxed it for up to 12 steps, towards 0.12 eV/Å. Atoms tagged 0 stayed where the potentials put them, and those tagged 2 moved as one body. The undoped stacks' and crystalline oxides' values were calculated beforehand in our DFT code, with the same PAW files. A threshold shift is the vacuum step of a blank, which is the same stack with a layer of HfO₂, less this stack's. The learned potential is poor for open 4f shells, so it melted Y in place of Tb, and only the DFT relaxation tells the two apart. There Tb is trivalent, with its 4f electrons held in the core, so their levels are left out of the gap. The blank's layer has as many cations as this one. What HSE06 adds to the blank is taken from a blank with eight. No cell was tested for whether bonds still join the silica to the hafnia.", "check_against_measurements": "At this dose the method failed its check. With La, Al and Y, mean shifts from the blank were 0.37 V off, where predicting no shift gives 0.29, though the three came out in the measured order. From the stack with no layer, which wasn't the check's zero, they were 0.20 V off. The measured values were interpolated or scaled from other doses, and the other elements and quantities are unchecked at this one. No measured shift was compared for Tb.", "limits": "There is no silicon channel, gate metal or fixed charge, and the layer was put at the interface by hand. The potentials have no explicit long-range electrostatics. PET-MAD's energies favour large dipoles more than r²SCAN's do, so it probably exaggerates differences between layers. The slab's free faces can set its gap. The melt's height is fixed by an assumed volume for each oxide, which the added thickness mostly repeats.", "note": "This is one small glass. Its step scatters from glass to glass by 0.6 to 1.2 V, depending on the layer, so only the mean of many is a prediction. A state's shares are as our DFT code divides it among the atoms, and another division would give other shares.", "caution": "Some of these results are doubtful; see the notes after them.", "zero_of_the_shifts": "The blank only adds HfO₂ to HfO₂, which should shift nothing, yet its vacuum step lies 0.41 ± 0.05 V from that of the stack with no layer, for an unknown cause. So the zero of these shifts is unsure by about that much, and those from the blank were mostly more negative than the measured ones.", "threshold_shift_of_all_cells_V": {"mean": -0.633, "standard_error": 0.089, "cells": 128, "mean_from_the_stack_with_no_layer": -0.223}, "r2SCAN": {"vacuum_step_hafnia_less_silica_eV": -2.026, "slab_gap_eV": 3.887, "highest_filled_state_shares": {"Si": 0.01, "O": 0.95, "Hf": 0.02, "Tb": 0.02}, "lowest_empty_state_shares": {"Si": 0.0, "O": 0.39, "Hf": 0.61, "Tb": 0.0}, "threshold_shift_V": -0.089, "largest_force_left_eV_per_angstrom": 0.094, "dopants": {"Tb": {"effective_coordination_number": 5.39, "oxygen_bond_angstrom": 2.278, "share_of_its_oxygens_on_Si": 0.4, "share_of_its_oxygens_on_Hf": 0.6}}, "Si_O_Si_bridges": 40, "oxygens_on_one_Si": 16, "O_O_bonds": 0}, "structure_from_the_learned_potentials": {"cell_angstrom": [10.5, 10.5, 31.0], "elements": "Si O Si O Si O Si Si O O O Si O Si O O O Si O O O O Si O Si O O O O Si O O O O O O Si Si Si Si Si O O O O O Si O O O O O O O O O Si O O O Si Si O O O Si O Si O O Si Si O O Hf Hf O O Hf O Hf O O O O Hf Hf O Hf O Hf O O Hf O O O O O Hf O Hf O O O O Hf O O O O Hf O O Hf O O Hf Hf O O Hf O Hf Hf O Hf O O O Hf O O O Hf O O O O O O Hf Hf O O Tb O O Tb Tb O O O Tb Tb O O Tb Tb Tb Tb O O O O Tb Tb O Tb O O O O O", "tags": "010100001111110111111101100110010010111010000111100000100001010011010010121221122121122112221112211121211111221211112211122212121221221222121222111111111111111111111111111111", "positions_angstrom": [[3.743, 9.258, 7.408], [7.632, 3.748, 12.605], [0.996, 9.025, 6.567], [8.433, 2.879, 10.233], [5.669, 6.847, 7.575], [3.729, 0.395, 7.622], [1.188, 6.043, 6.248], [9.689, 3.949, 6.016], [1.575, 10.163, 20.169], [5.075, 4.318, 17.959], [7.265, 8.146, 14.978], [8.672, 1.403, 9.473], [8.227, 8.084, 10.616], [1.79, 4.296, 10.816], [6.398, 7.084, 9.0], [0.972, 7.481, 10.166], [2.522, 2.358, 14.242], [5.266, 5.65, 16.977], [0.434, 4.418, 9.91], [7.339, 9.45, 12.581], [6.203, 5.1, 15.726], [1.369, 3.46, 12.172], [3.985, 4.706, 6.369], [5.235, 2.277, 14.626], [2.339, 3.799, 13.545], [5.349, 4.508, 5.443], [6.988, 3.467, 7.277], [8.716, 0.232, 10.579], [4.236, 1.526, 11.342], [10.188, 5.199, 8.682], [9.614, 4.097, 7.644], [10.009, 9.351, 12.258], [8.946, 6.193, 8.966], [3.477, 3.138, 6.607], [5.752, 3.524, 10.851], [4.702, 2.614, 8.689], [7.333, 3.841, 11.012], [6.722, 9.392, 14.123], [4.422, 2.718, 10.29], [4.295, 1.884, 7.305], [8.476, 1.292, 15.184], [2.595, 9.152, 6.259], [4.532, 5.652, 7.619], [8.241, 4.316, 5.311], [0.747, 9.041, 8.178], [3.049, 3.592, 10.157], [1.092, 6.802, 11.657], [7.421, 5.451, 10.78], [10.259, 6.092, 12.13], [8.18, 1.117, 6.273], [0.695, 7.567, 5.9], [9.844, 1.242, 8.282], [0.072, 10.287, 6.079], [0.232, 5.026, 5.43], [1.653, 9.845, 10.651], [2.716, 5.594, 5.844], [6.854, 4.629, 6.125], [5.634, 1.477, 6.492], [7.288, 1.22, 8.683], [6.553, 1.196, 18.56], [9.772, 1.103, 6.631], [8.555, 9.397, 11.518], [5.046, 8.304, 7.072], [3.22, 8.6, 8.802], [7.253, 0.341, 14.7], [7.737, 6.745, 9.862], [6.85, 6.189, 6.635], [1.696, 8.737, 9.448], [0.929, 5.877, 7.859], [10.278, 2.436, 5.832], [1.135, 9.518, 12.181], [7.044, 1.832, 7.187], [9.471, 1.372, 22.036], [3.073, 3.102, 23.676], [5.333, 1.463, 20.174], [1.824, 6.594, 25.263], [5.928, 4.849, 25.687], [7.007, 8.645, 20.961], [3.013, 10.055, 21.61], [0.678, 4.845, 25.689], [1.825, 3.097, 25.263], [4.293, 1.28, 22.029], [8.322, 3.096, 23.677], [6.942, 1.115, 21.404], [1.218, 3.185, 20.104], [9.736, 8.344, 24.159], [7.074, 3.097, 25.263], [6.406, 6.181, 20.562], [2.624, 3.231, 21.658], [0.68, 8.345, 25.683], [4.487, 8.349, 24.158], [5.602, 10.098, 23.873], [3.699, 8.396, 17.73], [5.095, 4.776, 20.074], [1.646, 8.344, 21.803], [0.68, 1.347, 25.686], [8.322, 6.6, 23.676], [9.404, 10.225, 19.931], [1.623, 4.924, 21.979], [2.279, 6.913, 18.074], [3.121, 4.85, 25.635], [8.054, 6.814, 21.479], [0.35, 6.593, 23.873], [1.742, 1.397, 21.912], [4.193, 8.29, 21.913], [9.241, 6.995, 19.949], [8.203, 10.081, 21.575], [9.422, 8.41, 22.058], [0.352, 3.097, 23.872], [3.071, 10.096, 23.675], [9.471, 5.486, 17.588], [9.737, 4.845, 24.16], [3.794, 6.418, 19.72], [1.005, 8.474, 18.343], [0.38, 1.344, 20.41], [3.844, 6.169, 16.475], [8.372, 1.35, 25.634], [1.823, 10.095, 25.26], [0.294, 8.416, 20.231], [1.301, 6.62, 20.002], [4.289, 10.184, 19.914], [9.737, 1.347, 24.159], [5.929, 1.347, 25.688], [7.073, 6.598, 25.262], [8.122, 2.941, 21.493], [3.122, 8.347, 25.633], [2.685, 6.583, 21.592], [3.121, 1.349, 25.628], [6.438, 3.367, 20.513], [8.368, 4.848, 25.631], [4.487, 4.848, 24.16], [8.904, 4.85, 21.691], [8.372, 8.348, 25.635], [8.321, 10.098, 23.677], [0.444, 5.084, 16.179], [5.601, 3.097, 23.874], [3.072, 6.597, 23.676], [5.93, 8.35, 25.686], [4.209, 4.845, 21.941], [0.348, 10.096, 23.873], [0.824, 3.093, 16.355], [4.489, 1.347, 24.157], [7.075, 10.097, 25.264], [5.601, 6.599, 23.872], [1.561, 5.008, 18.02], [2.529, 10.204, 18.047], [2.306, 10.024, 15.847], [3.756, 4.458, 13.238], [3.147, 8.16, 15.33], [10.273, 4.997, 19.588], [0.717, 1.247, 18.355], [9.17, 2.703, 19.786], [7.823, 2.296, 16.312], [5.75, 4.099, 13.764], [0.907, 1.133, 15.136], [3.76, 1.533, 17.595], [3.869, 3.009, 19.998], [2.19, 2.946, 18.076], [9.767, 4.27, 13.199], [3.963, 0.88, 13.373], [5.298, 8.083, 19.605], [9.261, 5.323, 14.982], [6.187, 6.752, 17.759], [5.057, 9.465, 14.108], [1.693, 8.007, 12.637], [8.8, 1.231, 18.067], [5.626, 2.309, 16.789], [1.276, 4.75, 14.291], [7.974, 6.52, 16.251], [9.472, 2.005, 14.123], [1.453, 6.929, 16.168], [9.479, 0.385, 16.134], [1.768, 0.06, 13.2], [2.279, 5.734, 11.364]]}, "structure_after_r2SCAN": {"cell_angstrom": [10.5, 10.5, 31.0], "elements": "Si O Si O Si O Si Si O O O Si O Si O O O Si O O O O Si O Si O O O O Si O O O O O O Si Si Si Si Si O O O O O Si O O O O O O O O O Si O O O Si Si O O O Si O Si O O Si Si O O Hf Hf O O Hf O Hf O O O O Hf Hf O Hf O Hf O O Hf O O O O O Hf O Hf O O O O Hf O O O O Hf O O Hf O O Hf Hf O O Hf O Hf Hf O Hf O O O Hf O O O Hf O O O O O O Hf Hf O O Tb O O Tb Tb O O O Tb Tb O O Tb Tb Tb Tb O O O O Tb Tb O Tb O O O O O", "tags": "010100001111110111111101100110010010111010000111100000100001010011010010121221122121122112221112211121211111221211112211122212121221221222121222111111111111111111111111111111", "positions_angstrom": [[3.743, 9.258, 7.408], [7.688, 3.736, 12.556], [0.996, 9.025, 6.567], [8.457, 2.928, 10.174], [5.669, 6.847, 7.575], [3.729, 0.395, 7.622], [1.188, 6.043, 6.248], [9.689, 3.949, 6.016], [1.688, 10.248, 20.138], [5.122, 4.399, 17.934], [7.312, 8.152, 14.909], [8.675, 1.431, 9.459], [8.254, 8.127, 10.573], [1.822, 4.343, 10.801], [6.398, 7.084, 9.0], [0.971, 7.511, 10.169], [2.594, 2.42, 14.224], [5.344, 5.708, 16.941], [0.449, 4.437, 9.918], [7.359, 9.481, 12.538], [6.288, 5.094, 15.722], [1.424, 3.492, 12.156], [3.985, 4.706, 6.369], [5.327, 2.339, 14.575], [2.412, 3.848, 13.51], [5.349, 4.508, 5.443], [6.988, 3.467, 7.277], [8.735, 0.285, 10.584], [4.273, 1.588, 11.342], [10.188, 5.199, 8.682], [9.614, 4.097, 7.644], [10.034, 9.381, 12.233], [8.946, 6.193, 8.966], [3.477, 3.138, 6.607], [5.782, 3.58, 10.808], [4.702, 2.614, 8.689], [7.364, 3.874, 10.974], [6.764, 9.404, 14.077], [4.445, 2.77, 10.28], [4.295, 1.884, 7.305], [8.547, 1.274, 15.129], [2.595, 9.152, 6.259], [4.532, 5.652, 7.619], [8.241, 4.316, 5.311], [0.747, 9.041, 8.178], [3.085, 3.655, 10.142], [1.105, 6.842, 11.657], [7.445, 5.494, 10.805], [10.283, 6.126, 12.138], [8.18, 1.117, 6.273], [0.695, 7.567, 5.9], [9.844, 1.242, 8.282], [0.072, 10.287, 6.079], [0.232, 5.026, 5.43], [1.674, 9.878, 10.633], [2.716, 5.594, 5.844], [6.854, 4.629, 6.125], [5.634, 1.477, 6.492], [7.288, 1.22, 8.683], [6.678, 1.288, 18.538], [9.772, 1.103, 6.631], [8.584, 9.432, 11.487], [5.046, 8.304, 7.072], [3.22, 8.6, 8.802], [7.298, 0.342, 14.676], [7.748, 6.774, 9.857], [6.85, 6.189, 6.635], [1.702, 8.755, 9.445], [0.929, 5.877, 7.859], [10.278, 2.436, 5.832], [1.158, 9.562, 12.164], [7.044, 1.832, 7.187], [9.593, 1.462, 21.994], [3.179, 3.197, 23.634], [5.462, 1.562, 20.146], [1.93, 6.688, 25.22], [6.033, 4.943, 25.644], [7.133, 8.741, 20.915], [3.13, 10.142, 21.565], [0.784, 4.939, 25.647], [1.931, 3.191, 25.22], [4.406, 1.375, 21.992], [8.428, 3.19, 23.635], [7.059, 1.213, 21.385], [1.348, 3.259, 20.061], [9.842, 8.439, 24.116], [7.18, 3.191, 25.221], [6.509, 6.276, 20.532], [2.744, 3.312, 21.615], [0.786, 8.439, 25.641], [4.593, 8.443, 24.116], [5.708, 10.192, 23.831], [3.817, 8.444, 17.689], [5.202, 4.868, 20.041], [1.758, 8.428, 21.766], [0.786, 1.441, 25.643], [8.427, 6.694, 23.634], [9.516, 10.308, 19.887], [1.736, 5.007, 21.937], [2.374, 6.996, 18.021], [3.227, 4.944, 25.593], [8.165, 6.911, 21.434], [0.456, 6.687, 23.831], [1.856, 1.481, 21.874], [4.307, 8.379, 21.868], [9.346, 7.089, 19.908], [8.319, 10.174, 21.534], [9.539, 8.508, 22.018], [0.458, 3.191, 23.83], [3.177, 10.19, 23.633], [9.58, 5.586, 17.554], [9.843, 4.939, 24.117], [3.895, 6.494, 19.682], [1.126, 8.565, 18.306], [0.501, 1.427, 20.37], [3.948, 6.24, 16.392], [8.478, 1.444, 25.592], [1.929, 10.189, 25.218], [0.407, 8.499, 20.19], [1.406, 6.704, 19.961], [4.399, 10.285, 19.87], [9.843, 1.442, 24.117], [6.035, 1.441, 25.646], [7.179, 6.692, 25.219], [8.239, 3.033, 21.446], [3.228, 8.441, 25.591], [2.79, 6.668, 21.547], [3.227, 1.443, 25.586], [6.556, 3.47, 20.477], [8.474, 4.942, 25.589], [4.593, 4.942, 24.117], [9.012, 4.944, 21.651], [8.478, 8.442, 25.593], [8.427, 10.193, 23.635], [0.531, 5.147, 16.13], [5.707, 3.192, 23.832], [3.178, 6.692, 23.634], [6.036, 8.444, 25.643], [4.323, 4.931, 21.904], [0.454, 10.19, 23.831], [0.88, 3.154, 16.322], [4.595, 1.441, 24.115], [7.181, 10.192, 25.222], [5.706, 6.693, 23.829], [1.661, 5.09, 17.963], [2.683, 10.283, 18.012], [2.443, 10.099, 15.805], [3.822, 4.495, 13.16], [3.243, 8.212, 15.252], [10.376, 5.072, 19.543], [0.838, 1.322, 18.305], [9.292, 2.797, 19.749], [7.938, 2.316, 16.243], [5.826, 4.168, 13.709], [0.982, 1.166, 15.123], [3.898, 1.615, 17.534], [3.994, 3.089, 19.963], [2.305, 3.024, 18.023], [9.821, 4.246, 13.151], [4.031, 0.922, 13.371], [5.412, 8.164, 19.553], [9.324, 5.292, 14.952], [6.273, 6.796, 17.721], [5.105, 9.468, 14.07], [1.717, 8.053, 12.623], [8.928, 1.295, 18.018], [5.747, 2.433, 16.745], [1.373, 4.817, 14.259], [8.059, 6.543, 16.192], [9.54, 1.977, 14.061], [1.536, 7.004, 16.128], [9.548, 0.37, 16.083], [1.797, 0.107, 13.178], [2.297, 5.783, 11.353]]}, "notes_on_the_results": {"known_limit": "Where our DFT code holds a lanthanide's 4f shell in the core, it uses pslibrary's PAW files with an added f projector. That projector was set by agreement with VASP, so a repeat in VASP isn't wholly independent. "}, "run_times": ["melt and quench of 2 cells with the learned potential PET-MAD, 64 runs (174 atoms): 2,714 to 5,619 s each on 4 vCPUs (AMD EPYC, Intel Xeon).", "r²SCAN relaxation in our DFT code, 128 runs (174 atoms): 144 to 793 s each on 16 vCPUs (AMD EPYC, Intel Xeon).", "HSE06 single point in our DFT code, 4 runs (174 atoms): 538 to 1,112 s each on 16 vCPUs (AMD EPYC, Intel Xeon)."]}